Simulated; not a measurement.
{"formula": "Ca2GaMoO6", "space_group": "P2_1/c", "property": "magnetic ground state among collinear orders", "method": {"name": "r²SCAN+U (U = 2.7 eV on Mo)", "program": "dft", "known_error": "On oxides and halides with a U in our tests, it told rightly whether a magnet has a net moment or is an antiferromagnet in 158 of 184, missed measured ordered moments by 0.3 μB on average, and gave an order to 10 of 11 that really have none. Its competing phases and elements may have used one too. Put on one zero, their energies agreed within 0.13 meV per atom in nine of ten, but about one magnetic run in fifty ended in another state."}, "notes": ["The moments are spins alone, and a site's is that within a sphere whose radius is about 0.4 of its atom's shortest bond. That holds only a third to three quarters of a 4d or 5d ion's spin.", "A label such as O2 counts that element's sites, in the structure's order.", "The gap in r²SCAN+U may be too narrow, but a U on Mo or W can also open a gap in a crystal that is really a metal.", "A U can give moments to a compound with one d electron that really has none, as it does the metal SrVO₃, and VO₂, whose ions really pair."], "caution": "Some of these results are doubtful; see the notes after them.", "values": {"magnetic_order": "ferromagnetic", "kind_of_order_is_decided_in_this_method": true, "net_moment_μB_per_formula_unit": 1.0, "magnetisation_T": 0.1, "site_moments_μB": {"Mo": 0.53, "O2": 0.03}, "list_of_orders": [{"order": "parallel spins", "energy_meV_per_magnetic_atom": 0}, {"order": "spins opposed in none of the Mo–Mo pairs at 5.38 Å, 1/4 at 5.42 Å and half at 5.47 Å", "energy_meV_per_magnetic_atom": 1.1}, {"order": "spins opposed in all of the Mo–Mo pairs at 5.38 Å, all at 5.42 Å and none at 5.47 Å", "energy_meV_per_magnetic_atom": 1.8}, {"order": "spins opposed in none of the Mo–Mo pairs at 5.38 Å, half at 5.42 Å and none at 5.47 Å", "energy_meV_per_magnetic_atom": 2.1}]}, "structure": {"cell": {"a": 5.38, "b": 5.474, "c": 9.424, "beta": 125.3}, "sites": [["Ca", "4e", 0.2562, 0.0472, 0.7467], ["Ga", "2a", 0, 0, 0], ["Mo", "2d", 0.5, 0, 0.5], ["O", "4e", 0.1617, 0.0236, 0.2466], ["O", "4e", 0.2493, 0.7101, 0.0469], ["O", "4e", 0.3453, 0.2156, 0.0412]], "relaxed_in": "r²SCAN+U (U = 2.7 eV on Mo)", "starting_structure": "a calculated one from the Alexandria database"}, "ground_state": {"method": "r²SCAN+U", "program": "dft", "energy_above_hull_meV_per_atom": 26}, "notes_on_the_results": {"notes": ["By their coarse meshes of k-points, the list's energies can be several meV off.", "This is the lowest state found from ten collinear starts. The list's distances and energies, per Mo, are from rougher runs with fewer k-points, on the structure relaxed from parallel spins. With the full k-points, and relaxed only where that promised a gain, the best other state of short period lies 1.8 meV per Mo higher. An order that turns over less often, as with two layers up and two down, lies closer to parallel spins, at +1.1 meV per Mo with the full k-points, but isn't counted as the best other state. The list leaves out further states, from +2.2 up.", "The electrons with a U may settle in several states, and this is the lowest that a search found in this cell."]}}